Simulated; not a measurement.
{"formula": "Ac2IF5", "space_group": "Immm", "property": "band gap", "method": {"name": "HSE06, without phonons or spin–orbit coupling, but for the values that name the coupling", "program": "dft"}, "notes": ["The change that spin–orbit coupling makes to the gap is from HSE06 made self-consistent with it."], "structure": {"cell": {"a": 4.297, "b": 7.404, "c": 10.623}, "sites": [["Ac", "4i", 0, 0, 0.2772], ["I", "2b", 0, 0.5, 0.5], ["F", "2c", 0.5, 0.5, 0], ["F", "8l", 0, 0.3183, 0.1903]], "relaxed_in": "r²SCAN", "starting_structure": "a calculated one from the Alexandria database"}, "values": {"band_gap_eV": 5.78, "gap_type": "direct", "valence_top_at": "Γ", "conduction_bottom_at": "Γ", "least_direct_gap_eV": 5.78, "band_gap_with_spin_orbit_eV": 5.56, "least_direct_gap_with_spin_orbit_eV": 5.56}, "ground_state": {"method": "r²SCAN", "program": "dft", "energy_above_hull_meV_per_atom": 38, "band_gap_eV": 5.33, "band_gap_with_spin_orbit_eV": 5.14, "magnetic_order": "none"}, "notes_on_the_results": {"on_the_method": {"known_error": "In our tests on ten ionic halides to which it gave 4 to 6 eV, HSE06 was 1.1 to 2.6 eV narrower than the measured band gap."}}, "run_times": {"this_property": ["HSE06 single point with band energies (8 atoms, 45 k-points, bands at 6 k-points): 9 s on 16 vCPUs (AMD EPYC).", "HSE06 single point (8 atoms, 32 k-points): 6 s on 16 vCPUs (AMD EPYC).", "HSE06+SOC single point (8 atoms, 32 k-points): 41 min on 16 vCPUs (AMD EPYC).", "Together these used 11 vCPU-hours."]}}